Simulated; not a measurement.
{"formula": "BaMn2V2O8", "space_group": "I4_1/acd", "property": "magnetic ground state among collinear orders", "method": {"name": "r²SCAN+U (U = 1.7 eV on Mn and 1 eV on V)", "program": "dft", "known_error": "On oxides and halides with a U in our tests, it told rightly whether a magnet has a net moment or is an antiferromagnet in 158 of 184, missed measured ordered moments by 0.3 μB on average, and gave an order to 10 of 11 that really have none. Its competing phases and elements may have used one too. Put on one zero, their energies agreed within 0.13 meV per atom in nine of ten, but about one magnetic run in fifty ended in another state."}, "notes": ["The moments are spins alone, and a site's is that within a sphere whose radius is about 0.4 of its atom's shortest bond.", "In our tests on oxides of divalent Mn or Ni, the gap in r²SCAN with a U was mostly too narrow, by up to 1.8 eV."], "caution": "Some of these results are doubtful; see the notes after them.", "values": {"magnetic_order": "antiferromagnetic", "kind_of_order_is_decided_in_this_method": true, "net_moment_μB_per_formula_unit": 0.0, "site_moments_μB": {"Mn": [4.15, -4.15]}, "list_of_orders": [{"order": "the ground state's order (spins opposed in all of the Mn–Mn pairs at 3.01 Å and all at 5.19 Å)", "energy_meV_per_magnetic_atom": -40}, {"order": "spins opposed in all of the Mn–Mn pairs at 3.01 Å and half at 5.19 Å", "energy_meV_per_magnetic_atom": -39}, {"order": "spins opposed in all of the Mn–Mn pairs at 3.01 Å and none at 5.19 Å", "energy_meV_per_magnetic_atom": -38}, {"order": "spins opposed in 3/4 of the Mn–Mn pairs at 3.01 Å and 3/4 at 5.19 Å", "energy_meV_per_magnetic_atom": -29}, {"order": "parallel spins", "energy_meV_per_magnetic_atom": 0}]}, "structure": {"origin_choice": 2, "cell": {"a": 12.613, "c": 8.651}, "sites": [["Ba", "8a", 0, 0.25, 0.375], ["Mn", "16f", 0.1688, 0.4188, 0.125], ["V", "16e", 0.0788, 0, 0.25], ["O", "32g", 0.0015, 0.0879, 0.657], ["O", "32g", 0.1554, 0.0722, 0.3796]], "relaxed_in": "r²SCAN+U (U = 1.7 eV on Mn and 1 eV on V)", "starting_structure": "a measured one from the Crystallography Open Database"}, "measured": ["The measured magnetic order of its Mn atoms is antiferromagnetic, at low temperature (quoted by Niesen et al., arXiv:1103.1830, 2011).", "A real order can be non-collinear, or repeat over a longer distance than any of the few arrangements that are calculated."], "ground_state": {"method": "r²SCAN+U", "program": "dft", "energy_above_hull_meV_per_atom": 0}, "notes_on_the_results": {"notes": ["By their coarse meshes of k-points, the list's energies can be several meV off.", "Spins are opposed in all of the Mn–Mn pairs at 2.98 Å. The spins form alternating (001) layers, 2.2 Å apart.", "This is the lowest state found from 26 collinear starts. The list's distances and energies, per Mn, are from rougher runs with fewer k-points, on the structure relaxed from parallel spins. With the two compared states relaxed and with the full k-points, this state lies 42 meV per Mn below parallel spins. The list leaves out further states, from −29 up."]}}